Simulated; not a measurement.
{"formula": "BaP4Te2", "space_group": "Pnma", "property": "point defect", "of": {"defect": "Te vacancy", "site": ["Te", "4c", 0.4373, 0.25, 0.4404]}, "method": {"name": "HSE06 supercell at one k-point, with the atoms held where r²SCAN+rVV10 left them after a search in PBEsol, and corrected for its size", "program": "VASP 6.6.1, with our DFT code for the band gap and the permittivities, and pydefect 0.10.1 for the correction", "known_error": "Seven anion vacancies' levels were 0.5 eV from measured ones on average."}, "notes": ["Charges from +2 to −4 were calculated, in a supercell of 56 atoms whose images lie 9.6 Å apart. There, at one mean-value k-point, away from Γ, VASP relaxed 14 defect structures with PBEsol, and then, with r²SCAN+rVV10, the best at each charge that the defect held. A relaxation stops, often at its first step in the second functional, once it is predicted to gain under 4 meV more in the first or 8 meV in the second, and that gain is counted. One that runs out of steps may have up to 50 meV left. The size correction (after Kumagai and Oba) uses a static permittivity of 12.2 to 19.5 by axis. Of two sites it is on the one that is lowest at a charge of 0, by 0.06 eV in PBEsol. Its other charges were started only there, and on another site its levels may differ.", "The remaining notes are on the crystal's structure and ground state.", "The gap in r²SCAN+rVV10 is typically 20 to 30% too narrow, by our tests."], "caution": "Some of these results are doubtful; see the notes after them.", "values": {"host_band_gap_eV": 1.7, "stable_charges": [1, 0, -2], "transition_levels": [{"charges": "+1/0", "above_valence_band_eV": 0.16, "below_conduction_band_eV": 1.55}, {"charges": "0/-2", "above_valence_band_eV": 1.42, "below_conduction_band_eV": 0.28}]}, "structure": {"cell": {"a": 16.564, "b": 6.498, "c": 7.095}, "sites": [["Ba", "4c", 0.1621, 0.25, 0.1003], ["P", "4c", 0.0967, 0.25, 0.6659], ["P", "4c", 0.3785, 0.25, 0.1206], ["P", "8d", 0.0651, 0.0063, 0.4619], ["Te", "4c", 0.2473, 0.25, 0.5952], ["Te", "4c", 0.4373, 0.25, 0.4404]], "relaxed_in": "r²SCAN+rVV10", "starting_structure": "a measured one from the Crystallography Open Database"}, "ground_state": {"method": "r²SCAN+rVV10", "program": "our DFT code", "energy_above_hull_meV_per_atom": 0, "magnetic_order": "none"}, "notes_on_the_results": {"notes": ["VASP then ran HSE06 on seven of the defect's structures and on the perfect cell, with the atoms held. Those are the states that were stable in r²SCAN or might become so, and the hybrid hasn't tested any other charge. The valence-band top is the perfect cell's highest level, moved by r²SCAN's step from its k-point to the true top, and the gap of 1.7 eV is HSE06's by our DFT code. These values leave out spin–orbit coupling, which narrows the ground state's gap by 0.04 eV.", "As the Fermi level rises through the gap, the defect's charge goes from +1 to 0, then −2. (+1/0) lies 0.16 eV above the valence-band top and 1.55 eV below the conduction-band bottom. (0/−2) lies 1.42 eV above the valence-band top and 0.28 eV below the conduction-band bottom. It takes more than one electron at once (negative U), and there the charge −1 lies 0.19 eV higher.", "Counting from the valence-band top, the study from r²SCAN+rVV10's energies, in the same gap, has (+1/0) at 0.19 eV; (0/−2) at 1.35 eV.", "At a charge of 0, its nearest P (at first 2.47 Å away) moves about 0.3 Å inwards. At a charge of +1, with one unpaired electron and 53% of the atoms' spin on one P, its nearest P (at first 2.47 Å away) moves about 0.05 Å inwards. At a charge of −2, its nearest P (at first 2.47 Å away) moves about 0.4 Å inwards.", "That near the conduction-band bottom, and at so high a charge, (0/−2) may not lie in the gap at all, given the error of the correction for the cell's size."]}, "run_times": {"this_property": ["Our DFT code, r²SCAN single point (28 atoms, 18 k-points): 19 s on 4 vCPUs (AMD EPYC).", "Our DFT code, r²SCAN single point (28 atoms, 60 k-points): 16 s on 16 vCPUs (AMD EPYC).", "Our DFT code, r²SCAN single point with band energies, 3 runs (28 atoms, 18 k-points): from 12 s (bands at 11 k-points) to 20 s (bands at 37 k-points) on 16 vCPUs, summing to 47 s.", "Our DFT code, HSE06 single point with band energies (28 atoms, 18 k-points, bands at 3 k-points): 4.2 min on 32 vCPUs (Intel Xeon).", "Our DFT code, r²SCAN single point with band energies (28 atoms, 24 k-points, bands at 4 k-points): 15 s on 16 vCPUs (Intel Xeon).", "Our DFT code, r²SCAN DFPT Γ-point phonons, permittivity and Born charges with their ground state (28 atoms, 32 k-points, further k-points of its own for the field's response): 5.5 min on 16 vCPUs (Intel Xeon).", "pydefect, finite-size charge corrections, 24 runs: 2 to 4 s each on 4 vCPUs, summing to 59 s.", "Its runs, timed or not, include those on the perfect crystal, and the semilocal search for the defect's structures."]}}